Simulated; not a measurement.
{"formula": "C15H11Br2N3Zn", "space_group": "C2/c", "property": "orbital make-up of the electronic states", "method": {"name": "r²SCAN+rVV10, with Löwdin's projections of the states", "program": "our DFT code", "known_error": "In our tests on 61 crystals, our DFT code and VASP agreed within 0.05 eV on a centre and 1 point on a share nine times in ten, but another choice of orbitals often changes a share by 10 to 60% of itself, and typically moves a centre by 0.1 eV, or by 0.3 for an early metal's d and 0.7 for a metal's p."}, "notes": ["Our DFT code projects the states on free atoms' orbitals, made orthogonal by Löwdin's method, and our own script averages over energy, so counts and shares are approximate.", "A shell's centre is the mean energy of the middle 80% of its filled states, over all its element's atoms, and its marks are the means around their 10% and 90% points. Its count includes its share of the bonds, so a formally empty shell has one too.", "In our tests against measurement (in arXiv:1505.05245 and arXiv:2007.11150), r²SCAN put the d states of Zn and Cd 1.6 to 3.2 eV too high.", "Energies are from the valence-band top, and states are counted down to −12 eV, or −17 for Zn 3d. A shell may have gaps between its marks, so its centre is a mean and needn't be a level. Weight in a distant band can pull a mark far out, and the centre too.", "The shares of the highest filled and the lowest empty state are means over any states that are degenerate with them. Those within 0.3 eV can differ, since a flatter band nearby can outweigh that state.", "The rest of the states lies in shells that aren't named, such as most elements' outer s, or in no orbital, as between the atoms. Most metals' empty p shells aren't projected on, so their neighbours' counts and shares take in part of that weight.", "These states are calculated without spin–orbit coupling, which would split Br 4p.", "The remaining notes are on the crystal's structure and ground state.", "In a crystal of molecules, the gap in r²SCAN+rVV10 was typically 35 to 45% narrower than by G₀W₀ in our tests."], "caution": "Some of these results are doubtful; see the notes after them.", "structure": {"cell": {"a": 16.802, "b": 9.272, "c": 11.391, "beta": 127.37}, "sites": [["Zn", "4e", 0, 0.2416, 0.25], ["C", "4e", 0, 0.7212, 0.25], ["C", "8f", 0.0495, 0.0539, 0.7101], ["C", "8f", 0.0499, 0.2041, 0.7065], ["C", "8f", 0.1017, 0.0405, 0.1721], ["C", "8f", 0.1349, 0.2763, 0.1497], ["C", "8f", 0.158, 0.0117, 0.629], ["C", "8f", 0.1934, 0.2327, 0.1077], ["C", "8f", 0.2054, 0.0863, 0.0979], ["N", "4e", 0, 0.0165, 0.25], ["N", "8f", 0.0909, 0.1826, 0.1819], ["H", "4e", 0, 0.6044, 0.25], ["H", "8f", 0.0869, 0.2619, 0.6693], ["H", "8f", 0.1218, 0.3897, 0.1561], ["H", "8f", 0.164, 0.1264, 0.6174], ["H", "8f", 0.2272, 0.3137, 0.0822], ["H", "8f", 0.2508, 0.0464, 0.0665], ["Br", "8f", 0.1234, 0.3822, 0.4665]], "relaxed_in": "r²SCAN+rVV10", "starting_structure": "a measured one from the Crystallography Open Database"}, "values": {"filled_shells": {"Zn 3d": {"electrons_per_atom": 10.0, "centre_eV": -4.6, "lower_mark_eV": -5.3, "upper_mark_eV": -3.3}, "C 2p": {"electrons_per_atom": 2.8, "centre_eV": -5.06, "lower_mark_eV": -10.0, "upper_mark_eV": -1.3}, "N 2p": {"electrons_per_atom": 3.6, "centre_eV": -4.41, "lower_mark_eV": -9.7, "upper_mark_eV": -1.0}, "H 1s": {"electrons_per_atom": 0.7, "centre_eV": -5.87, "lower_mark_eV": -10.2, "upper_mark_eV": -3.3}, "Br 4p": {"electrons_per_atom": 5.7, "centre_eV": -0.54, "lower_mark_eV": -2.3, "upper_mark_eV": -0.1}}, "shares_within_0.3_eV_of_the_valence_band_top_percent": {"Br 4p": 78, "C 2p": 8, "N 2p": 7, "Zn 3d": 3, "H 1s": 1, "the rest": 3}, "shares_within_0.3_eV_of_the_conduction_band_bottom_percent": {"C 2p": 66, "N 2p": 28, "Br 4p": 1, "the rest": 4}, "shares_of_the_highest_filled_state_percent": {"Br 4p": 68, "N 2p": 14, "C 2p": 8, "Zn 3d": 5, "H 1s": 1, "the rest": 4}, "shares_of_the_lowest_empty_state_percent": {"C 2p": 63, "N 2p": 31, "Br 4p": 1, "the rest": 5}}, "ground_state": {"method": "r²SCAN+rVV10", "program": "our DFT code", "energy_above_hull_meV_per_atom": 194, "magnetic_order": "none"}, "notes_on_the_results": {"notes": ["What a shell has below the lowest energy that is counted, as in the 2s bands of N, O and F, is left out, so its count can be short. That limit may run through a band here, so the marks and centres of H 1s may depend on it.", "The remaining notes are on the crystal's structure and ground state.", "Its volume ends 5% smaller than in the measured structure from which it began. The calculation leaves out thermal and zero-point expansion."]}, "run_times": {"this_property": ["Our DFT code, r²SCAN+rVV10 single point with density of states (64 atoms, 4×4×4 k-mesh, 8×8×8 k-mesh for the density of states): 5.2 min on 16 vCPUs (Intel Xeon)."]}}